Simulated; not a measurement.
{"title": "The residual resistivity of amorphous ZrSi2", "composition, at.%": {"Zr": 33.3, "Si": 66.7}, "the perfect crystal": "ZrSi2 (C49), Cmcm (63)", "series": ["The residual resistivity of amorphous Zr–Si", "The residual resistivity of ZrSi2 (C49) as it loses its order", "The residual resistivity of amorphous silicides"], "method": "The Kubo–Greenwood formula, summed by our own script on the levels and velocities of plane-wave PAW DFT in VASP 6.6.1, in r²SCAN, PBEsol and LDA, all on structures that PBEsol relaxed at 400 eV on 2×2×2 k-points. Each method has one self-consistent run on each cell, on 8 other inequivalent k-points, at 400 eV, with a Gaussian smearing of 0.1 eV and the PBE PAW datasets Si and Zr_sv. The runs have no spin, and no moments were tried. A periodic cell conducts perfectly by itself, so each one's conductivity, as a mean over directions, was summed with an added scattering rate η of 0.1 to 0.5 eV (a Lorentzian's half width), and fitted to 1/(ρ + aη) + cη. The result is the cells' mean ρ, and the extrapolation is our own. The atoms are at rest, so it leaves out phonons, as well as grain boundaries, surfaces, spin–orbit coupling and localisation beyond the cell.", "structures found by": "Three glasses of 141 atoms in a cube were quenched on the learned potential PET-MAD-XS, which has no spin, with every mass set to 40 u. Each random packing was held at 3200 K for 4 ps, cooled to 960 K at a fixed volume, in 20 ps, and then further at zero pressure. The learned potential PET-MAD relaxed its atoms, and PBEsol then relaxed those and its volume. That is a far faster quench than any real one, and a deposited film may be less dense, differently ordered, partly crystalline or of several phases.", "our tests": "We haven't tested the size of the glass's cell, or the speed of its quench.", "lab check": "This method missed its lab check on glasses. r²SCAN (or PBEsol, for one with moments) was off by a factor of 1.5 on average, where our limit for passing is 1.35, against the measured resistivities of 14 amorphous alloys of transition metals with Si, Al or N. It was too low for 12 of them, and sevenfold too low for the richest in Si. It also put two of Ti with Si in the wrong order, among three pairs that differ only in composition. All were of two elements, only one had N, and none had Cu, Ru, Rh, Ir, B, C, O or two transition metals.", "doubts": ["In our lab check, glasses with 65% of Si or more came out too low, by up to sevenfold."], "results": {"r²SCAN": {"the residual resistivity, in µΩ·cm": 160, "the same from each cell alone, µΩ·cm": [167, 159, 153], "the same from η of 0.2 to 0.6 eV, µΩ·cm": 160, "states at the Fermi level, per eV and atom": 0.41, "the perfect crystal's states there": 0.2, "energy over the perfect crystal, eV per atom": 0.31}, "PBEsol": {"the residual resistivity, in µΩ·cm": 156, "the same from each cell alone, µΩ·cm": [161, 157, 148], "the same from η of 0.2 to 0.6 eV, µΩ·cm": 156, "states at the Fermi level, per eV and atom": 0.44, "the perfect crystal's states there": 0.23, "energy over the perfect crystal, eV per atom": 0.302}, "LDA": {"the residual resistivity, in µΩ·cm": 156, "the same from each cell alone, µΩ·cm": [162, 158, 148], "the same from η of 0.2 to 0.6 eV, µΩ·cm": 156, "states at the Fermi level, per eV and atom": 0.45, "the perfect crystal's states there": 0.23, "energy over the perfect crystal, eV per atom": 0.31}}, "the methods' range, as % of their mean": 3, "each element's rough share of the states at the Fermi level within the atoms' spheres, in r²SCAN, %": {"Zr": 70, "Si": 30}, "the relaxed cells, in PBEsol": {"density, g/cm³": 4.83, "the perfect crystal's density, g/cm³": 5.0, "swelling over the perfect crystal with as many atoms, % by volume (unsure by 0.5 points or more)": 3.5, "shortest and typical distance from an atom of the first element to the nearest of the second, Å": {"Zr–Zr": [2.94, 3.22], "Zr–Si": [2.55, 2.67], "Si–Si": [2.29, 2.42]}}, "the first cell": {"vectors, Å": [[13.35, 0.0, 0.0], [0.0, 13.35, 0.0], [0.0, 0.0, 13.35]], "atoms, Å": [["Si", 11.98, 8.62, 7.2], ["Si", 2.5, 6.83, 10.02], ["Si", 8.52, 11.04, 7.67], ["Si", 3.24, 11.74, 6.59], ["Si", 9.53, 2.02, 9.06], ["Si", 7.82, 11.31, 5.13], ["Si", 8.1, 4.41, 0.59], ["Si", 4.11, 6.84, 12.0], ["Si", 12.69, 6.04, 0.54], ["Si", 4.78, 4.49, 11.03], ["Si", 12.86, 10.69, 6.24], ["Si", 1.01, 9.02, 10.93], ["Si", 13.16, 11.08, 11.57], ["Si", 7.8, 0.35, 5.4], ["Si", 5.13, 3.56, 2.55], ["Si", 10.48, 4.82, 0.08], ["Si", 2.81, 3.44, 11.73], ["Si", 3.39, 9.31, 13.16], ["Si", 12.21, 0.78, 4.77], ["Si", 5.79, 1.47, 7.06], ["Si", 5.04, 0.18, 10.59], ["Si", 10.68, 8.11, 3.67], ["Si", 6.24, 3.19, 12.29], ["Si", 11.31, 4.21, 3.68], ["Si", 2.29, 11.45, 11.67], ["Si", 11.41, 3.84, 6.04], ["Si", 4.69, 11.54, 9.31], ["Si", 7.98, 7.63, 1.05], ["Si", 12.5, 8.08, 12.31], ["Si", 3.37, 6.25, 7.29], ["Si", 7.62, 11.14, 13.31], ["Si", 7.6, 3.63, 2.83], ["Si", 11.34, 6.6, 8.44], ["Si", 5.22, 0.58, 4.88], ["Si", 8.19, 0.22, 7.86], ["Si", 11.95, 0.94, 2.45], ["Si", 10.69, 10.39, 2.85], ["Si", 3.75, 5.4, 4.85], ["Si", 12.28, 6.37, 3.06], ["Si", 7.62, 3.06, 7.1], ["Si", 5.45, 9.53, 6.14], ["Si", 0.5, 13.07, 1.33], ["Si", 3.18, 3.07, 4.47], ["Si", 10.29, 7.34, 0.04], ["Si", 0.9, 5.38, 10.79], ["Si", 7.46, 11.48, 10.83], ["Si", 3.97, 0.04, 12.79], ["Si", 8.64, 0.25, 10.4], ["Si", 3.88, 0.56, 2.51], ["Si", 7.49, 6.81, 8.53], ["Si", 9.72, 0.83, 12.53], ["Si", 8.61, 6.64, 6.44], ["Si", 5.8, 8.48, 11.48], ["Si", 0.18, 2.49, 5.93], ["Si", 0.22, 6.99, 9.08], ["Si", 5.87, 6.16, 1.69], ["Si", 12.17, 1.61, 8.85], ["Si", 10.98, 10.13, 12.27], ["Si", 3.59, 9.32, 2.79], ["Si", 3.81, 2.82, 6.93], ["Si", 2.76, 1.23, 10.91], ["Si", 7.13, 4.84, 9.89], ["Si", 3.76, 7.36, 1.37], ["Si", 11.28, 2.75, 12.46], ["Si", 0.66, 6.67, 6.6], ["Si", 0.46, 10.72, 0.51], ["Si", 2.91, 0.84, 5.65], ["Si", 5.52, 8.33, 3.91], ["Si", 7.79, 8.86, 6.32], ["Si", 8.85, 6.33, 10.73], ["Si", 1.18, 2.02, 8.46], ["Si", 2.23, 11.51, 9.04], ["Si", 7.38, 11.46, 2.61], ["Si", 8.68, 12.99, 1.12], ["Si", 2.46, 12.32, 4.05], ["Si", 1.95, 4.43, 6.68], ["Si", 5.45, 4.38, 7.73], ["Si", 9.52, 9.7, 0.86], ["Si", 5.52, 12.26, 1.2], ["Si", 1.25, 9.62, 2.59], ["Si", 2.02, 3.73, 2.17], ["Si", 1.72, 10.38, 5.25], ["Si", 1.33, 7.07, 2.54], ["Si", 12.91, 0.86, 12.81], ["Si", 13.16, 11.19, 8.73], ["Si", 11.18, 12.42, 6.0], ["Si", 4.02, 8.57, 7.74], ["Si", 11.27, 12.74, 11.4], ["Si", 8.99, 1.98, 4.06], ["Si", 4.99, 2.02, 0.66], ["Si", 9.56, 10.6, 10.07], ["Si", 1.26, 4.51, 13.29], ["Si", 11.22, 3.44, 10.09], ["Si", 7.11, 6.12, 3.72], ["Zr", 12.67, 3.39, 1.4], ["Zr", 3.47, 9.27, 10.31], ["Zr", 0.77, 4.85, 4.37], ["Zr", 13.1, 11.68, 3.65], ["Zr", 3.49, 0.57, 8.38], ["Zr", 9.6, 5.94, 2.44], ["Zr", 6.66, 0.91, 2.64], ["Zr", 5.05, 6.52, 9.37], ["Zr", 8.45, 8.84, 11.82], ["Zr", 6.66, 6.07, 12.42], ["Zr", 8.84, 4.4, 5.12], ["Zr", 2.98, 7.93, 5.07], ["Zr", 0.5, 13.29, 10.24], ["Zr", 6.45, 9.51, 8.91], ["Zr", 8.13, 9.05, 3.46], ["Zr", 9.52, 4.68, 8.34], ["Zr", 1.27, 1.37, 3.53], ["Zr", 2.89, 11.59, 1.37], ["Zr", 12.32, 8.65, 1.53], ["Zr", 1.66, 7.22, 12.96], ["Zr", 2.89, 4.08, 9.12], ["Zr", 9.77, 12.8, 3.64], ["Zr", 10.75, 12.6, 8.73], ["Zr", 9.5, 8.46, 8.36], ["Zr", 5.84, 9.33, 1.21], ["Zr", 6.93, 0.53, 12.55], ["Zr", 11.31, 12.16, 0.7], ["Zr", 11.51, 5.93, 11.05], ["Zr", 10.24, 1.55, 6.5], ["Zr", 5.06, 11.23, 4.06], ["Zr", 0.25, 2.88, 11.12], ["Zr", 11.95, 9.1, 9.91], ["Zr", 13.25, 8.46, 4.71], ["Zr", 6.0, 12.12, 6.99], ["Zr", 8.84, 3.48, 11.52], ["Zr", 5.78, 3.47, 5.06], ["Zr", 4.01, 4.65, 0.43], ["Zr", 11.21, 6.43, 5.73], ["Zr", 5.88, 6.68, 6.1], ["Zr", 5.14, 11.12, 12.05], ["Zr", 12.98, 4.42, 8.08], ["Zr", 1.34, 9.15, 7.8], ["Zr", 0.6, 13.18, 6.77], ["Zr", 9.68, 2.26, 1.46], ["Zr", 10.25, 10.0, 5.6], ["Zr", 6.68, 2.16, 9.52], ["Zr", 2.14, 1.67, 0.29]]}, "run_times": ["melting and quenching, on the learned potential PET-MAD-XS, 3 runs (141 atoms): 710 to 1,380 s each on 4 vCPUs (AMD EPYC, Intel Xeon).", "relaxations with the learned potential PET-MAD, and not DFT, 4 runs (141 to 204 atoms): 17 to 37 s each on 4 vCPUs (Intel Xeon).", "PBEsol relaxation, in VASP, 4 runs (141 to 204 atoms): 2,466 to 11,493 s each on 32 vCPUs (AMD EPYC, Intel Xeon).", "r²SCAN single point with optical matrix elements, in VASP, 6 runs (141 to 204 atoms): 1,350 to 2,291 s each on 32 vCPUs (AMD EPYC).", "PBEsol single point with optical matrix elements, in VASP, 6 runs (141 to 204 atoms): 730 to 1,665 s each on 32 vCPUs (AMD EPYC, Intel Xeon).", "LDA single point with optical matrix elements, in VASP, 6 runs (141 to 204 atoms): 773 to 1,901 s each on 32 vCPUs (AMD EPYC, Intel Xeon)."]}